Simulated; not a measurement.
{"formula": "Ti2Mn12P7", "space_group": "P-6", "property": "relaxed structure and formation energy", "method": {"name": "r²SCAN", "program": "dft", "known_error": "On magnetic metals in our tests, it missed measured formation enthalpies by 0.08 eV per atom and volumes by 2% on average. Its competing phases and elements may have used any of our builds. Put on one zero, their energies agreed within 0.13 meV per atom in nine of ten, but about one magnetic run in fifty ended in another state."}, "notes": ["A learned potential took the relaxation's first steps, and DFT finished it. No distortion of lower symmetry was looked for, except any that an order of spins or orbitals brings, so the crystal may be unstable against one.", "The hull is built from a list of measured and predicted phases of these elements, in the same method. Most of those were relaxed by a learned potential and then loosely by DFT, which in a few left the potential's cell as it was.", "In our tests the cohesive energies of 22 transition metals missed by 0.4 eV per atom on average, and a compound carries its elements' errors in proportion.", "The states at the Fermi level are averaged over about 0.1 eV.", "A label such as Ti1 counts that element's sites, in the structure's order.", "Our list of phases has no other structure of this formula, so none was compared.", "r²SCAN can give a metal moments that are too large, or that the real one lacks, and can choose the wrong order.", "r²SCAN's large moments on Mn made several metals' volumes over 5% too large in our tests."], "caution": "Some of these results are doubtful; see the notes after them.", "values": {"formation_energy_eV_per_atom": -0.653, "energy_above_hull_meV_per_atom": 44, "cohesive_energy_eV_per_atom": 4.07, "band_gap_eV": 0.0, "states_at_fermi_level_per_eV_per_atom": 0.58, "unenhanced_sommerfeld_coefficient_mJ_per_K2_per_mol_of_atoms": 1.36, "density_g_per_cm3": 6.14, "volume_Å3_per_atom": 12.51, "magnetic_order": "antiferromagnetic", "kind_of_order_is_decided_in_this_method": true, "net_moment_μB_per_formula_unit": 0.0, "dimensions_of_bonding": 3, "is_polar": false, "nearest_neighbours_Å": {"Mn–P": 2.27, "Ti–P": 2.68}, "neighbours": {"Ti1": "6 P at 2.68 Å, 12 Mn (6 at 3.01, 3 at 3.16 and 3 at 3.24 Å) and 2 Ti at 3.44 Å [TiP₆ trigonal prism]", "Ti2": "6 P at 2.70 Å, 9 Mn (6 at 3.00 and 3 at 3.20 Å) and 2 Ti at 3.44 Å [TiP₆ trigonal prism]", "Mn1 and Mn3": "4 P at 2.27 to 2.36 Å, 5 Mn at 2.53 to 2.77 Å and 3 Ti at 3.00 to 3.24 Å [MnP₄ tetrahedron, angles 94 to 117°]", "Mn2": "4 P (1 at 2.28, 2 at 2.32 and 1 at 2.39 Å), 7 Mn at 2.53 to 2.74 Å and 1 Ti at 3.16 Å [MnP₄ tetrahedron, angles 96 to 119°]", "Mn4": "5 P (2 at 2.49, 1 at 2.50 and 2 at 2.59 Å) and 7 Mn at 2.71 to 2.77 Å", "P1": "9 Mn (3 at 2.28 and 6 at 2.59 Å)", "P2": "7 Mn at 2.27 to 2.49 Å and 2 Ti at 2.70 Å", "P3": "7 Mn at 2.28 to 2.50 Å and 2 Ti at 2.68 Å"}, "lowest_mixture_of_other_formulas": [{"formula": "Mn2P", "space_group": "Pnma", "share_of_atoms": 0.714, "formation_energy_eV_per_atom": -0.553, "structure_is_by_analogy": true}, {"formula": "TiMnP", "space_group": "Pnma", "share_of_atoms": 0.286, "formation_energy_eV_per_atom": -1.059, "structure_is_by_analogy": true}], "energy_above_that_mixture_meV_per_atom": 44}, "structure": {"cell": {"a": 9.387, "c": 3.443}, "sites": [["Ti", "1a", 0, 0, 0], ["Ti", "1d", "1/3", "2/3", 0.5], ["Mn", "3j", 0.0997, 0.3837, 0], ["Mn", "3j", 0.3879, 0.2209, 0], ["Mn", "3k", 0.0557, 0.7687, 0.5], ["Mn", "3k", 0.5265, 0.0974, 0.5], ["P", "1e", "2/3", "1/3", 0], ["P", "3j", 0.0928, 0.6219, 0], ["P", "3k", 0.2377, 0.0439, 0.5]], "relaxed_in": "r²SCAN", "before_relaxation": {"source": "a guess, made by putting other elements into another crystal's structure, and relaxing or resizing it with learned potentials", "space_group": "P-6", "cell": {"a": 9.293, "c": 3.531}, "sites": [["Ti", "1a", 0, 0, 0], ["Ti", "1d", "1/3", "2/3", 0.5], ["Mn", "3j", 0.0949, 0.3785, 0], ["Mn", "3j", 0.3862, 0.2217, 0], ["Mn", "3k", 0.0614, 0.7689, 0.5], ["Mn", "3k", 0.529, 0.1, 0.5], ["P", "1e", "2/3", "1/3", 0], ["P", "3j", 0.0935, 0.6221, 0], ["P", "3k", 0.2374, 0.0468, 0.5]]}}, "notes_on_the_results": {"notes": ["Through its 6 P, each Ti shares faces with 2 Ti, edges with 12 Mn, and corners with 18 Mn. Through their 4 P, Mn1 and Mn3 each share edges with 3 Ti and 5 Mn, and corners with 2 Ti and 14 Mn (Mn–P–Mn 94 to 138°). Through its 4 P, Mn2 shares edges with 1 Ti and 7 Mn, and corners with 4 Ti and 12 Mn (Mn–P–Mn 96 to 138°). Through its 5 P, Mn4 shares edges with 1 Ti and 11 Mn, and corners with 4 Ti and 12 Mn (Mn–P–Mn 111 to 138°).", "The formation energy is relative to ω-Ti (lower in r²SCAN than its usual form), antiferromagnetic δ-Mn (lower in r²SCAN than its usual form) and black P (measured enthalpies usually start from red P or else from white P, which lies higher).", "The Mn₂P in the mixture lies 18 meV per atom below a measured form, which is in space group P-62m (COD 1539073).", "The relaxed crystal is itself among the listed phases, one built by analogy with a form of Ti₂Co₁₂P₇.", "A non-collinear magnetic order, of which none was calculated, is likely to be lower.", "In its magnetic order, a distortion strains the crystal by up to 0.5% and shifts atoms by up to 0.08 Å, which is averaged out in the structure that is given."]}, "run_times": {"relaxation_and_ground_state": ["The learned potential PET-OMat, first guess at the structure, which DFT may not use (21 atoms): 15 s on 4 vCPUs (AMD EPYC).", "r²SCAN single point (21 atoms, 63 k-points, spin-polarised): 1.8 min on 4 vCPUs (AMD EPYC).", "r²SCAN single point, 2 runs (21 atoms, spin-polarised, light settings): 52 s (300 k-points) and 53 s (176 k-points) on 16 vCPUs (AMD EPYC).", "r²SCAN relaxation, 7 runs (spin-polarised): from 34 s (21 atoms, 176 k-points, 6 steps) to 3.1 min (42 atoms, 84 k-points, 6 steps) on 16 vCPUs (AMD EPYC), summing to 8.8 min.", "r²SCAN single point, 32 runs (spin-polarised): from 14 s (21 atoms, 176 k-points, light settings) to 2.3 min (42 atoms, 150 k-points, light settings) on 16 vCPUs, summing to 30 min.", "r²SCAN single point with band energies (42 atoms, 270 k-points, bands at 148 k-points, spin-polarised): 5.3 min on 16 vCPUs (AMD EPYC).", "Together these used 12 vCPU-hours."]}}